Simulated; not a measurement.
{"property": "formation energy and charge levels of a defect in a 2D semiconductor or insulator", "host": "monolayer ZrNCl (β)", "formula": "ZrNCl", "defect": "an interstitial of Zr inside the layer", "symbol": "Zr_i", "series": ["Interstitials in monolayer ZrNCl, with what is put in changing", "Monolayers with Zr as an interstitial, with the host changing"], "method": "Plane-wave PAW DFT in our DFT code, on a free-standing monolayer that repeats only in its plane, with no symmetry and no vibrations. r²SCAN+rVV10 made 77 rough relaxations in a cell of 72 sites at one k-point, from different sites, remade bonds, random moves and net spins, and from the lowest neutral shapes among 120 relaxations in the learned potential PET-MAD and in another. r²SCAN+rVV10 relaxed the lowest few at each charge in the main cell of 162 sites at Γ, and HSE06, which has no dispersion here, relaxed the lowest few of those, and each charge's shape at the next. r²SCAN+rVV10 also tried HSE06's lowest. rev-vdW-DF2 relaxed only r²SCAN+rVV10's lowest, or failing that HSE06's. Each of these three functionals has its own lattice, which is held. Forces were brought under 0.025 eV/Å. The charges from −2 to +2 were tried. The screened hybrid is a single point on HSE06's structure. It is r²SCAN with a share of exact exchange that follows the sheet's calculated screening, from 16% at short range to 100% at long range. Spin–orbit coupling is only in the values that name it, which are single points with any moment along the normal. Each listed charge's lowest state in the main cell was tested by our DFT code's search for lower electronic states. A charged cell is corrected to a lone defect by our own form of the dielectric-slab correction (after Komsa and others, Phys. Rev. X 4, 031044), with r²SCAN+rVV10's static polarisabilities and the far atoms' potentials. VASP 6.6.1 repeated r²SCAN+rVV10's structures as single points.", "lab_check_and_known_error": "This kind missed its lab check for levels, sites and ionisation energies, and passed it for the type of doping. The levels were measured by tunnelling in Mo and W dichalcogenides on substrates, while these sheets are free, and are themselves uncertain by 0.1 to 0.35 eV. With spin–orbit shifts added, HSE06's one-electron levels missed 21 measured depths by 0.30 eV on average (14% of the gap, against a mark of 10%), mostly by being shallower, and ordered 87% of clearly different pairs rightly. Its charge transition levels missed 12 by 0.29 eV (15%), the screened hybrid's by 0.27 (14%), and both ordered only 55% rightly. HSE06 had the measured type of doping in 24 of 26 cases, and the site, shape or spin in 10 of 14, some of them measured on thicker crystals, and two hosts' ionisation energies missed by 3% on average. Before doubtful measurements were set aside those were 25 of 29, 10 of 15 and, for three hosts, 6%. No formation energy was checked against a measurement. In r²SCAN+rVV10, and mostly in Mo and W dichalcogenides, a cell about twice as large moved formation energies and levels by 0.02 eV on average (under 1% of the mean energy or gap), though a shallow carrier's can move by 0.2. In that functional VASP repeated 49 formation energies to 0.02 eV on average (0.7% of their mean size), and 99 levels to under 0.01 eV (0.3% of the gap). In 59 cases from across this kind, a search with three times the starts found an HSE06 state that was over 0.1 eV lower (4% of a typical gap) at 10 of 195 charges, by up to 0.85 eV, though at none in a Mo or W dichalcogenide.", "definitions": "A defect counts as named while its guests stay near their sites and no other atom leaves its own by most of a bond. Other defects of the same atoms, such as swaps, weren't searched in full. Charge transition levels are thermodynamic, between the lowest shapes and spins found at each charge, and include the weakly screened energy of charging a sheet in vacuum. Of the band gaps, only the screened hybrid's and G₀W₀'s have that energy too, so a level just beyond another method's edge (a negative depth) can be inside a free sheet's gap. The screened hybrid's depths can be a few tenths of an eV too large, as its gap is mostly wider than G₀W₀'s and lacks spin–orbit coupling. A substrate or a dielectric would narrow the gap, and make donors and acceptors shallower. A carrier spreads over the cell if its mean weight on the outer half of the atoms is over 60% of that on all. A charge that is only such a carrier isn't counted, and a method that doesn't hold a charge has no value for its levels. A defect that is positive at mid-gap acts as a donor, and one that is negative as an acceptor, while a neutral one may still be a deep trap. There two charges are given where a level lies within 0.1 eV, and a neutral defect's spread carrier counts as given up. The screening length is 2π times the in-plane polarisability. One-electron levels are Kohn–Sham eigenvalues above that method's valence band, aligned by the far atoms with no charge correction. They're among the ten bands on either side of the last filled one, less those that spread over the cell. Without spin or spin–orbit coupling each holds two electrons. HSE06's solid reservoirs have r²SCAN+rVV10's cells, which are scaled to its own minimum unless they hold layers, chains or molecules. In a limit that is rich in one of the host's elements, the monolayer sets the other's, and no further compound is considered. A method in which the monolayer is unstable against its elements has no such limits. Heights count from the bent sheet, and nearest atoms are in Å from the defect's middle, with z along the normal. Moments are Hirshfeld's. A small v is a vacancy.", "notes": ["In HSE06 and r²SCAN+rVV10 neutral Zr_i is metastable, since the same atoms are lower as another defect, which is described at the end. No barrier between them was calculated, and no other neutral value is of that form.", "At the charge -1, r²SCAN+rVV10 didn't hold a further electron at the defect.", "At the charge -2, r²SCAN+rVV10 didn't hold a further electron at the defect.", "The charge +3 wasn't tried, and may be stable too.", "In HSE06 and the screened hybrid the charge +1 is stable over less than 0.15 eV, which is within the method's error."], "host_values": {"lattice_constants_Å": {"HSE06": [3.604], "r²SCAN+rVV10": [3.604], "rev-vdW-DF2": [3.609]}, "bonds_in_HSE06_Å": {"Zr–N": [2.13, 2.15], "Zr–Cl": [2.75]}, "band_gap_eV": {"HSE06": 2.89, "screened hybrid": 3.88, "r²SCAN+rVV10": 2.19, "rev-vdW-DF2": 1.91, "r²SCAN+rVV10 with spin–orbit coupling": 2.19, "G₀W₀ from r²SCAN, on HSE06's structure": 3.54}, "valence_band_from_the_vacuum_eV": {"HSE06": -7.43, "screened hybrid": -7.97, "r²SCAN+rVV10": -6.95, "rev-vdW-DF2": -6.88, "r²SCAN+rVV10 with spin–orbit coupling": -6.95}, "static_screening_length_in_r²SCAN+rVV10_Å": 63.2, "carriers_trapped_by_the_perfect_sheet": {"about": "In the same cells and methods, the sheet with no defect was searched for a pair of holes or of electrons that traps itself, from joined atoms and broken bonds, and in HSE06 for a single carrier, from a few distortions. A positive depth means that they are lower trapped than in the band, and a negative one that the state is metastable. No barrier to trapping was calculated, and none of this was checked against a measurement.", "states": [{"carriers": "two holes", "structure_in_HSE06": "Of the host's atoms, these have drawn together: N–N from 2.69 to 1.55 Å.", "transition": "(+2/0)", "above_the_valence_band_eV": {"HSE06": -0.13, "screened hybrid": 0.3, "r²SCAN+rVV10": -0.67}}]}, "formation_energy_eV_per_formula_unit": {"HSE06": -5.98, "r²SCAN+rVV10": -6.49, "rev-vdW-DF2": -5.94}}, "formation_energy_when_neutral_eV": {"caution": "Some of these results are doubtful; see the notes after them.", "from hcp Zr": {"HSE06": 3.83, "r²SCAN+rVV10": 3.75, "rev-vdW-DF2": 3.32, "r²SCAN+rVV10 in VASP": 3.77}, "notes_on_the_results": {"caution": ["At the charge 0 the same atoms were 1.1 eV lower as another defect, in HSE06, which isn't counted."]}}, "energy_released_as_the_free_neutral_atom_joins_the_sheet_eV": {"HSE06": 1.88, "r²SCAN+rVV10": 2.21, "rev-vdW-DF2": 3.03}, "charge_with_the_Fermi_level_at_mid_gap": {"HSE06": "+2", "screened hybrid": "+2", "r²SCAN+rVV10": "+2", "rev-vdW-DF2": "+2 or +1"}, "charges_stable_within_the_gap": {"HSE06": [2, 1, 0], "screened hybrid": [2, 1, 0]}, "charge_transition_levels": [{"transition": "(+2/+1)", "from_the_vacuum_eV": {"HSE06": -5.59, "screened hybrid": -5.59, "r²SCAN+rVV10": -5.68, "rev-vdW-DF2": -5.94, "r²SCAN+rVV10 with spin–orbit coupling": -5.68, "r²SCAN+rVV10 in VASP": -5.67}, "above_the_valence_band_eV": {"HSE06": 1.84, "screened hybrid": 2.38, "r²SCAN+rVV10": 1.27, "rev-vdW-DF2": 0.94, "r²SCAN+rVV10 with spin–orbit coupling": 1.27}, "below_the_conduction_band_eV": {"HSE06": 1.05, "screened hybrid": 1.5, "r²SCAN+rVV10": 0.92, "rev-vdW-DF2": 0.97, "r²SCAN+rVV10 with spin–orbit coupling": 0.92}}, {"transition": "(+1/0)", "caution": "Some of these results are doubtful; see the notes after them.", "from_the_vacuum_eV": {"HSE06": -5.51, "screened hybrid": -5.5, "r²SCAN+rVV10": -5.31, "rev-vdW-DF2": -5.55, "r²SCAN+rVV10 with spin–orbit coupling": -5.3, "r²SCAN+rVV10 in VASP": -5.25}, "above_the_valence_band_eV": {"HSE06": 1.92, "screened hybrid": 2.47, "r²SCAN+rVV10": 1.64, "rev-vdW-DF2": 1.33, "r²SCAN+rVV10 with spin–orbit coupling": 1.64}, "below_the_conduction_band_eV": {"HSE06": 0.97, "screened hybrid": 1.42, "r²SCAN+rVV10": 0.55, "rev-vdW-DF2": 0.58, "r²SCAN+rVV10 with spin–orbit coupling": 0.55}, "notes_on_the_results": {"caution": ["At the charge 0 the same atoms were 1.1 eV lower as another defect, in HSE06, which isn't counted."]}}], "agreement_of_the_methods": "HSE06, r²SCAN+rVV10 and rev-vdW-DF2 agree on the sign of the formation energy from the elements, and span 0.51 eV, or 13% of the largest. HSE06, screened hybrid, r²SCAN+rVV10 and rev-vdW-DF2 agree on its charge at mid-gap, though a level lies close to there. From the vacuum, the 4 functionals' (+2/+1) levels span 0.35 eV, or 12% of HSE06's gap. From the vacuum, the 4 functionals' (+1/0) levels span 0.24 eV, or 8% of HSE06's gap.", "states": [{"charge": 2, "method": "HSE06", "net_spin_μB": 2, "structure": "One Zr lies in the sheet's middle plane, in line with a site of Cl along the normal, with 6 N at 2.23 Å and 6 Zr at 2.99 Å. Of the host's atoms, these have drawn apart: N–N from 2.69 to 3.21 Å (×6) and N–Zr from 2.15 to 3.44 Å (×6).", "largest_moments_μB": ["Zr 0.54", "Zr 0.17", "Zr 0.17", "Zr 0.16", "Zr 0.16", "Zr 0.16", "Zr 0.16"], "Bader_charges_e": ["Zr +2.02"], "one_electron_levels_in_the_gap_eV": {"HSE06": ["1.98 (×2): up, filled, 66% on Zr, 25% on N, 9% on Cl"], "r²SCAN+rVV10 with spin–orbit coupling": ["1.67 (×2): filled"]}, "charge_correction_eV": 3.52, "nearest_atoms": ["Zr 0.00 0.00 0.00", "N 1.55 0.90 -1.33", "N 1.55 -0.90 1.33", "N 0.00 1.80 1.33", "N -1.56 -0.90 1.33", "N 0.00 -1.80 -1.33", "N -1.56 0.90 -1.33", "Zr 1.84 1.06 2.10", "Zr 1.84 -1.06 -2.10", "Zr 0.00 -2.13 2.10", "Zr 0.00 2.13 -2.10", "Zr -1.84 -1.06 -2.10", "Zr -1.84 1.06 2.10", "Cl 0.00 0.00 3.92", "Cl 0.00 0.00 -3.92", "N 3.37 1.95 0.92", "N 0.00 3.89 -0.92", "N 3.37 -1.95 -0.92", "N 0.00 -3.89 0.92", "N -3.37 -1.95 -0.92", "N -3.37 1.95 0.92", "Zr 3.45 1.99 -1.28", "Zr 0.00 3.99 1.28", "Zr 3.45 -1.99 1.28", "Zr 0.00 -3.99 -1.28", "Zr -3.46 -1.99 1.28", "Zr -3.45 1.99 -1.27"], "next_states_found": [{"higher_by_eV": {"HSE06": 0.12}, "net_spin_μB": 0, "structure": "One Zr lies in the sheet's middle plane, in line with a site of Cl along the normal, with 6 N at 2.23 Å and 6 Zr at 2.99 Å. Of the host's atoms, these have drawn apart: N–N from 2.69 to 3.19 Å (×2), N–N from 2.69 to 3.21 Å (×4), N–Zr from 2.15 to 3.44 Å and N–Zr from 2.15 to 3.45 Å (×5). Its moments are opposed (a broken-symmetry state), so this isn't a true gap between multiplets."}]}, {"charge": 1, "method": "HSE06", "net_spin_μB": 1, "structure": "One Zr lies in the sheet's middle plane, in line with a site of Cl along the normal, with 6 N at 2.25 Å and 6 Zr at 2.91 (×2) and 2.97 (×4) Å. Of the host's atoms, these have drawn apart: N–N from 2.69 to 3.16 Å, N–N from 2.69 to 3.17 Å, N–N from 2.69 to 3.21 Å (×4), N–Zr from 2.15 to 3.33 Å (×2) and N–Zr from 2.15 to 3.38 Å (×2), among others.", "largest_moments_μB": ["Zr 0.26", "Zr 0.13", "Zr 0.13", "Zr 0.13", "Zr 0.13"], "Bader_charges_e": ["Zr +1.85"], "one_electron_levels_in_the_gap_eV": {"HSE06": ["2.16: up, filled, 67% on Zr, 25% on N, 8% on Cl", "2.23: up, filled, 69% on Zr, 23% on N, 8% on Cl", "2.35: down, filled, 69% on Zr, 23% on N, 8% on Cl"], "r²SCAN+rVV10 with spin–orbit coupling": ["1.83: filled", "1.89: filled", "1.99: filled"]}, "charge_correction_eV": 0.88, "nearest_atoms": ["Zr 0.00 0.00 0.00", "N 1.58 -0.91 1.31", "N -1.58 0.91 -1.31", "N 1.57 0.95 -1.31", "N -1.57 -0.95 1.31", "N -0.03 -1.83 -1.31", "N 0.03 1.83 1.31", "Zr 1.83 -1.05 -2.01", "Zr -1.83 1.05 2.01", "Zr -0.01 -2.13 2.06", "Zr 0.01 2.13 -2.06", "Zr 1.84 1.08 2.06", "Zr -1.84 -1.08 -2.06", "Cl -0.01 0.00 3.87", "Cl 0.01 -0.01 -3.87", "N -3.40 1.96 0.90", "N 3.40 -1.96 -0.90", "N 3.40 1.96 0.92", "N 0.00 3.93 -0.92", "N 0.00 -3.93 0.92", "N -3.40 -1.96 -0.92", "Zr -3.45 1.99 -1.28", "Zr 3.45 2.00 -1.29", "Zr 0.00 3.99 1.29", "Zr 3.45 -1.99 1.28", "Zr 0.00 -3.99 -1.29", "Zr -3.45 -2.00 1.29"], "next_states_found": [{"higher_by_eV": {"HSE06": 0.15}, "net_spin_μB": 3, "structure": "One Zr lies in the sheet's middle plane, in line with a site of Cl along the normal, with 6 N at 2.23 Å and 6 Zr at 2.99 Å. Of the host's atoms, these have drawn apart: N–N from 2.69 to 3.21 Å (×6), N–Zr from 2.15 to 3.43 Å and N–Zr from 2.15 to 3.44 Å (×5)."}, {"higher_by_eV": {"HSE06": 0.26}, "net_spin_μB": 1, "structure": "One Zr lies in the sheet's middle plane, in line with a site of Cl along the normal, with 6 N at 2.25 Å, 6 Zr at 2.69 (×2) and 2.72 (×4) Å and 2 Cl at 3.02 Å."}]}, {"charge": 0, "method": "HSE06", "net_spin_μB": 0, "structure": "One Zr lies in the sheet's middle plane, in line with a site of Cl along the normal, with 6 N at 2.27 Å, 6 Zr at 2.68 Å and 2 Cl at 3.01 Å.", "Bader_charges_e": ["Zr +1.33"], "one_electron_levels_in_the_gap_eV": {"HSE06": ["1.61 (×2): filled, 70% on Zr, 25% on N, 6% on Cl"], "r²SCAN+rVV10 with spin–orbit coupling": ["1.31 (×4): filled"]}, "nearest_atoms": ["Zr 0.00 0.00 0.00", "N -1.82 1.05 -0.84", "N 1.83 1.05 -0.84", "N -1.82 -1.05 0.84", "N 0.00 -2.11 -0.84", "N 0.00 2.11 0.84", "N 1.82 -1.05 0.84", "Zr -1.97 -1.14 -1.42", "Zr 0.00 -2.28 1.42", "Zr 1.97 -1.14 -1.42", "Zr -1.97 1.14 1.42", "Zr 0.00 2.28 -1.42", "Zr 1.97 1.14 1.42", "Cl 0.00 0.00 -3.02", "Cl 0.00 0.00 3.01"], "next_states_found": [{"higher_by_eV": {"HSE06": 0.61}, "net_spin_μB": 2, "structure": "One Zr lies in the sheet's middle plane, in line with a site of Cl along the normal, with 6 N at 2.25 Å and 6 Zr at 2.91 (×2) and 2.96 (×4) Å. Of the host's atoms, these have drawn apart: N–N from 2.69 to 3.16 Å, N–N from 2.69 to 3.17 Å, N–N from 2.69 to 3.21 Å (×3), N–N from 2.69 to 3.22 Å and N–Zr from 2.15 to 3.33 Å (×2), among others."}]}], "lowest_neutral_shapes_of_the_search": [{"method": "r²SCAN+rVV10, roughly, in the small cell", "above_the_lowest_eV": 0.0, "net_spin_μB": 0, "structure": "One Zr lies in the sheet's middle plane, in line with a site of Cl along the normal, with 6 N at 2.26 Å, 6 Zr at 2.69 Å and 2 Cl at 3.08 Å."}, {"method": "r²SCAN+rVV10, roughly, in the small cell", "above_the_lowest_eV": 0.31, "net_spin_μB": 0, "structure": "One Zr lies in the sheet's middle plane, in line with a site of Cl along the normal, with 6 N at 2.25 (×4) and 2.27 (×2) Å and 6 Zr at 2.92 (×4) and 2.94 (×2) Å. Of the host's atoms, these have drawn apart: N–N from 2.70 to 3.16 Å (×6), N–Zr from 2.17 to 3.26 Å (×4), N–Zr from 2.17 to 3.30 Å and N–Zr from 2.17 to 3.31 Å."}], "the_same_neutral_atoms_as_another_defect": {"lower_by_eV": {"HSE06": 1.06, "r²SCAN+rVV10": 0.88}, "method": "HSE06", "net_spin_μB": 0, "structure": "One Cl lies 2.09 Å outwards and 0.22 Å sideways from a site of Cl, with 1 Zr at 2.34 Å. From it, that site's other neighbours are 3 Zr at 4.31 and 4.50 (×2) Å and 3 N at 4.67 and 4.80 (×2) Å. One Zr lies 0.44 Å beyond the sheet's outer plane of atoms, in a hollow, with 3 Cl at 2.34 and 2.55 (×2) Å, 1 N at 2.50 Å and 4 Zr at 2.99 (×2), 3.56 and 4.17 Å."}, "run_times": ["r²SCAN+rVV10 single point in our DFT code (72 atoms): 18 s on 4 vCPUs (AMD EPYC).", "r²SCAN+rVV10 rough relaxations of the search, up to eight in turn, in our DFT code, 18 runs (73 atoms): 64 to 4,652 s each on 4 vCPUs (AMD EPYC, Intel Xeon).", "relaxations with a learned potential, and not DFT (73 atoms): 13 s on one shared H100.", "relaxations with the learned potential PET-MAD, and not DFT (73 atoms): 289 s on 16 vCPUs (Intel Xeon).", "r²SCAN+rVV10 single point in our DFT code, 5 runs (162 to 163 atoms): 46 to 237 s each on 16 vCPUs (AMD EPYC, AMD EPYC 9755, Intel Xeon).", "r²SCAN+rVV10 relaxation in our DFT code, 9 runs (163 atoms): 57 to 743 s each on 16 vCPUs (AMD EPYC, Intel Xeon).", "HSE06 single point in our DFT code (162 atoms): 19 s on one H200.", "HSE06 relaxation in our DFT code, 8 runs (163 atoms): 16 to 33 s each on one H100.", "r²SCAN+rVV10 search for a lower electronic state in our DFT code, 4 runs (163 atoms): 217 to 2,254 s each on 16 vCPUs (AMD EPYC, Intel Xeon).", "HSE06 search for a lower electronic state in our DFT code, 4 runs (163 atoms): 48 to 113 s each on one H100.", "screened hybrid single point in our DFT code (162 atoms): 34 s on one H200.", "screened hybrid single point with a search for a lower electronic state in our DFT code, 3 runs (163 atoms): 67 to 141 s each on one H100.", "rev-vdW-DF2 single point in our DFT code (162 atoms): 36 s on 16 vCPUs (AMD EPYC).", "rev-vdW-DF2 relaxation with a search for a lower electronic state in our DFT code, 3 runs (163 atoms): 77 to 349 s each on 16 vCPUs (AMD EPYC, Intel Xeon).", "r²SCAN+rVV10 spin–orbit single point in our DFT code (162 atoms): 17 s on one H200.", "r²SCAN+rVV10 spin–orbit single point with a search for a lower electronic state in our DFT code, 3 runs (163 atoms): 23 to 46 s each on one H100."]}